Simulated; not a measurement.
{"formula": "C11H15N5O2", "space_group": "P-1", "property": "Bader charges", "method": {"name": "r²SCAN+rVV10, with Bader's analysis of the density", "program": "our DFT code", "known_error": "In our tests on over 100 crystals, our DFT code's and VASP's mean charges of an element differed by 0.01 e in the median, and by about 0.3 e at most, in perchlorates, where our DFT code's match a calculation with all the electrons."}, "notes": ["Sites are numbered by element in the order of the structure's list, and are given only where an element's atoms differ by 0.05 e or more.", "A Bader charge is not an oxidation state: in a salt it's usually smaller, and in an alloy it also counts how the atoms share the space.", "Our own script averages the atoms' charges, and gives any maximum of the density on a bond between two like atoms of a non-metal or metalloid to those atoms.", "The remaining notes are on the crystal's structure and ground state.", "In a crystal of molecules, the gap in r²SCAN+rVV10 was typically 35 to 45% narrower than by G₀W₀ in our tests."], "values": {"mean_charges_e": {"C": 0.64, "H": 0.14, "O": -1.26, "N": -1.32}, "charges_of_unlike_sites_e": {"C1": 1.14, "C2": 1.65, "C3": 0.47, "C4": 1.16, "C5": 0.01, "C6": 0.37, "C7": 1.01, "C8": 1.11, "C9": 0.02, "C10": 0.03, "C11": 0.03, "H1": 0.64, "H2": 0.05, "H3": 0.48, "H4": 0.1, "H5": 0.04, "H6": 0.05, "H7": 0.03, "H8": 0.02, "H9": 0.0, "H10": 0.15, "H11": -0.01, "H12": 0.01, "H13": -0.01, "H14": 0.01, "H15": 0.54, "N1": -1.29, "N2": -1.31, "N3": -1.29, "N4": -1.33, "N5": -1.37}, "mean_basin_volumes_Å3": {"C": 7.4, "H": 5.5, "O": 17.7, "N": 14.8}}, "structure": {"cell": {"a": 7.024, "b": 9.157, "c": 9.133, "alpha": 102.24, "beta": 91.53, "gamma": 101.29}, "sites": [["C", "2i", 0.0138, 0.2206, 0.1051], ["C", "2i", 0.1486, 0.7449, 0.4391], ["C", "2i", 0.1433, 0.1505, 0.1731], ["C", "2i", 0.1758, 0.172, 0.8887], ["C", "2i", 0.2189, 0.6558, 0.3006], ["C", "2i", 0.2606, 0.6453, 0.882], ["C", "2i", 0.2824, 0.0947, 0.0848], ["C", "2i", 0.3164, 0.0584, 0.312], ["C", "2i", 0.3729, 0.5766, 0.7544], ["C", "2i", 0.3799, 0.5769, 0.3378], ["C", "2i", 0.4762, 0.5071, 0.2002], ["H", "2i", 0.0789, 0.2006, 0.4656], ["H", "2i", 0.0956, 0.5754, 0.2345], ["H", "2i", 0.1601, 0.7567, 0.7231], ["H", "2i", 0.1845, 0.1816, 0.7725], ["H", "2i", 0.1779, 0.5567, 0.9325], ["H", "2i", 0.2715, 0.7374, 0.2312], ["H", "2i", 0.2683, 0.4974, 0.6689], ["H", "2i", 0.3593, 0.725, 0.9718], ["H", "2i", 0.3197, 0.4873, 0.3967], ["H", "2i", 0.3772, 0.0251, 0.4065], ["H", "2i", 0.3662, 0.4291, 0.1176], ["H", "2i", 0.4445, 0.6673, 0.7011], ["H", "2i", 0.4553, 0.4026, 0.8547], ["H", "2i", 0.4905, 0.6591, 0.4166], ["H", "2i", 0.4899, 0.0147, 0.8545], ["O", "2i", 0.0405, 0.2622, 0.5653], ["O", "2i", 0.2588, 0.8185, 0.5478], ["N", "2i", 0.0368, 0.2315, 0.9612], ["N", "2i", 0.1263, 0.7231, 0.8204], ["N", "2i", 0.167, 0.1265, 0.3159], ["N", "2i", 0.3039, 0.1015, 0.9406], ["N", "2i", 0.3912, 0.036, 0.1755]], "relaxed_in": "r²SCAN+rVV10", "starting_structure": "a measured one from the Crystallography Open Database"}, "ground_state": {"method": "r²SCAN+rVV10", "program": "our DFT code", "energy_above_hull_meV_per_atom": 142, "magnetic_order": "none"}, "notes_on_the_results": {"notes": ["The basins leave out 3% of the cell, where the density is under 0.001 electrons per bohr³.", "The remaining notes are on the crystal's structure and ground state.", "Its volume ends 6% smaller than in the measured structure from which it began. The calculation leaves out thermal and zero-point expansion."]}, "run_times": {"this_property": ["Our DFT code, r²SCAN+rVV10 single point with Bader charges (66 atoms, 72 k-points): 29 s on 16 vCPUs (AMD EPYC)."]}}